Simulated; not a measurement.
{"formula": "CsTlF2", "space_group": "C2/m", "property": "orbital make-up of the electronic states", "method": {"name": "r²SCAN, with Löwdin's projections of the states", "program": "our DFT code", "known_error": "In our tests on 61 crystals, our DFT code and VASP agreed within 0.05 eV on a centre and 1 point on a share nine times in ten, but another choice of orbitals often changes a share by 10 to 60% of itself, and typically moves a centre by 0.1 eV, or by 0.3 for an early metal's d and 0.7 for a metal's p."}, "notes": ["Our DFT code projects the states on free atoms' orbitals, made orthogonal by Löwdin's method, and our own script averages over energy, so counts and shares are approximate.", "A shell's centre is the mean energy of the middle 80% of its filled states, over all its element's atoms, and its marks are the means around their 10% and 90% points. Its count includes its share of the bonds, so a formally empty shell has one too.", "What a shell has below the lowest energy that is counted, as in the 2s bands of N, O and F, is left out, so its count can be short.", "Energies are from the valence-band top, and states are counted down to −12 eV, or −17 for Cs 5p and Tl 6s. A shell may have gaps between its marks, so its centre is a mean and needn't be a level. Weight in a distant band can pull a mark far out, and the centre too.", "The shares of the highest filled and the lowest empty state are means over any states that are degenerate with them. Those within 0.3 eV can differ, since a flatter band nearby can outweigh that state.", "The rest of the states lies in shells that aren't named, such as most elements' outer s, or in no orbital, as between the atoms. Most metals' empty p shells aren't projected on, so their neighbours' counts and shares take in part of that weight.", "The empty d shell of Cs isn't projected on, so the other atoms' shares take in part of that weight.", "These states are calculated without spin–orbit coupling, which would split Cs 5p and Tl 6p.", "The remaining notes are on the crystal's structure and ground state.", "Without spin–orbit coupling, the gap in r²SCAN of a halide of Tl or Pb is typically about 10% too narrow.", "With spin–orbit coupling a gap in r²SCAN is usually too narrow, so it needn't be nearer the real one than the gap without."], "structure": {"cell": {"a": 13.175, "b": 5.541, "c": 6.197, "beta": 117.73}, "sites": [["Cs", "4i", 0.1154, 0, 0.3654], ["Tl", "4i", 0.3647, 0, 0.0975], ["F", "4i", 0.1512, 0, 0.8936], ["F", "4i", 0.3549, 0, 0.4654]], "relaxed_in": "r²SCAN", "starting_structure": "a calculated one from the Alexandria database"}, "values": {"filled_shells": {"Cs 5p": {"electrons_per_atom": 5.9, "centre_eV": -6.59, "lower_mark_eV": -6.9, "upper_mark_eV": -5.7}, "Tl 6s": {"electrons_per_atom": 1.8, "centre_eV": -2.69, "lower_mark_eV": -4.5, "upper_mark_eV": -0.3}, "Tl 6p": {"electrons_per_atom": 0.6, "centre_eV": -2.5, "lower_mark_eV": -6.3, "upper_mark_eV": -0.5}, "F 2p": {"electrons_per_atom": 5.7, "centre_eV": -2.19, "lower_mark_eV": -3.6, "upper_mark_eV": -1.4}}, "shares_within_0.3_eV_of_the_valence_band_top_percent": {"Tl 6s": 46, "F 2p": 46, "Tl 6p": 5, "the rest": 2}, "shares_within_0.3_eV_of_the_conduction_band_bottom_percent": {"Tl 6p": 71, "F 2p": 6, "Tl 6s": 1, "the rest": 22}, "shares_of_the_highest_filled_state_percent": {"F 2p": 49, "Tl 6s": 47, "Tl 6p": 4, "the rest": 1}, "shares_of_the_lowest_empty_state_percent": {"Tl 6p": 70, "F 2p": 6, "the rest": 23}}, "ground_state": {"method": "r²SCAN", "program": "our DFT code", "energy_above_hull_meV_per_atom": 11, "magnetic_order": "none"}, "notes_on_the_results": {"notes": ["The highest energy at which Cs 5p holds most of the states is −6.16 eV, and the next band begins 1.55 eV above that."]}, "run_times": {"this_property": ["Our DFT code, r²SCAN single point with density of states (8 atoms, 5×5×5 k-mesh, 1,210-point k-mesh for the density of states): 16 s on 16 vCPUs (AMD EPYC)."]}}